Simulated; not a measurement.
{"formula": "Ca6SeS5", "space_group": "C2/m", "property": "spin–orbit splittings at the band edges", "method": {"name": "r²SCAN with spin–orbit coupling", "program": "dft", "known_error": "In our tests on 11 semiconductors with no atom heavier than tellurium, r²SCAN's split-off energies were typically 5% under the measured ones (in Carrier and Wei, arXiv:cond-mat/0403409), while its gaps are usually too narrow, and its spin splittings have had only one test against measurement (Sakano et al., arXiv:1205.3005)."}, "notes": ["The bands, and so the gap, were made self-consistent with spin–orbit coupling, with no atom moved.", "The crystal has an inversion, which with time reversal keeps every level twofold, so no band's spins are split.", "Coordinates of k are in the reciprocal axes of the conventional cell.", "The remaining notes are on the crystal's structure and ground state.", "The gap in r²SCAN is typically 20 to 30% too narrow, by our tests."], "structure": {"cell": {"a": 7.027, "b": 12.169, "c": 7.025, "beta": 109.48}, "sites": [["Ca", "4i", 0.2548, 0, 0.7464], ["Ca", "8j", 0.2461, 0.3303, 0.7476], ["Se", "2a", 0, 0, 0], ["S", "2d", 0, 0.5, 0.5], ["S", "4g", 0, 0.3334, 0], ["S", "4h", 0, 0.166, 0.5]], "relaxed_in": "r²SCAN", "starting_structure": "a calculated one from the Alexandria database"}, "values": {"r²SCAN_gap_without_the_coupling_eV": 2.73, "r²SCAN_gap_with_the_coupling_eV": 2.67, "valence_top_at": "Γ", "conduction_bottom_at": "zone-boundary point k = (0.5, 0.5, −0.5)", "valence_split_off_energy_eV": 0.16, "valence_spin_splitting_meV": 0, "valence_spin_splitting_coefficient_α_eV_Å": 0, "conduction_spin_splitting_meV": 0, "conduction_spin_splitting_coefficient_α_eV_Å": 0}, "ground_state": {"method": "r²SCAN", "program": "dft", "energy_above_hull_meV_per_atom": 5, "magnetic_order": "none"}, "notes_on_the_results": {"notes": ["Without the coupling, the valence edge at Γ has three levels within 10 meV. With it, the second pair of levels there lies 7.5 meV lower than the first, and the third 166 meV lower. That fits one threefold level which the crystal field has split, with a split-off energy of 162 meV, though the levels' orbitals weren't examined.", "Without the coupling, the conduction edge isn't a threefold level that lies clear of the other bands, so it gets no split-off energy."]}, "run_times": {"this_property": ["r²SCAN+SOC single point with band energies (12 atoms, 36 k-points, with a search for the band edges over many further k-points): 15 s on 16 vCPUs (AMD EPYC)."]}}